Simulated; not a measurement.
{"formula": "CoSi", "space_group": "P2_13", "property": "shifts of the vibrations at Γ with pressure", "method": {"name": "harmonic modes at Γ, from force constants by perturbation theory in r²SCAN, in cells with 2% less and more volume, with the shape and atoms relaxed", "program": "The DFT code, with our own scripts for the modes and their slopes", "known_error": "In our only test on a metal, Sb, the slope was nearly twice the measured one, while in 14 insulators without moments, half of 62 measured slopes, all under 10 cm⁻¹ per GPa, were met within 0.4."}, "notes": ["A Grüneisen parameter is −d ln ν/d ln V, and a slope is that times the frequency over the bulk modulus, both at zero pressure and 0 K.", "In our tests, two codes' Grüneisen parameters differed by up to 0.15 for lines above 170 cm⁻¹, and mostly by up to 0.4 for those from 90 to 150, and none under 90 was compared.", "The k-points can move a metal's low modes far: in our tests a denser mesh raised one by half in one metal, and made a large imaginary one real in another."], "caution": "Some of these results are doubtful; see the notes after them.", "values": {"highest_mode_slope_cm-1_per_GPa": 3.0, "highest_mode_gruneisen_parameter": 1.68, "least_gruneisen_parameter_of_modes_from_50_cm-1": 1.23, "modes": [{"frequency_cm-1": 205, "symmetry": "A", "allowed_in": "Raman", "gruneisen_parameter": 3.11, "slope_cm-1_per_GPa": 2.6, "kinetic_energy_and_motion": "Co 100%"}, {"frequency_cm-1": 224, "symmetry": "E", "allowed_in": "Raman", "gruneisen_parameter": 1.23, "slope_cm-1_per_GPa": 1.1, "kinetic_energy_and_motion": "Co 69%, Si 31%"}, {"frequency_cm-1": 239, "symmetry": "T", "allowed_in": "Raman and infrared", "gruneisen_parameter": 1.3, "slope_cm-1_per_GPa": 1.3, "kinetic_energy_and_motion": "Co 76%, Si 24%"}, {"frequency_cm-1": 261, "symmetry": "T", "allowed_in": "Raman and infrared", "gruneisen_parameter": 1.65, "slope_cm-1_per_GPa": 1.8, "kinetic_energy_and_motion": "Co 91%"}, {"frequency_cm-1": 327, "symmetry": "T", "allowed_in": "Raman and infrared", "gruneisen_parameter": 2.05, "slope_cm-1_per_GPa": 2.7, "kinetic_energy_and_motion": "Si 64%, Co 36%; stretches Co–Si"}, {"frequency_cm-1": 329, "symmetry": "E", "allowed_in": "Raman", "gruneisen_parameter": 2.03, "slope_cm-1_per_GPa": 2.7, "kinetic_energy_and_motion": "Si 69%, Co 31%; stretches Co–Si"}, {"frequency_cm-1": 367, "symmetry": "T", "allowed_in": "Raman and infrared", "gruneisen_parameter": 2.07, "slope_cm-1_per_GPa": 3.1, "kinetic_energy_and_motion": "Si 85%; stretches Co–Si"}, {"frequency_cm-1": 381, "symmetry": "A", "allowed_in": "Raman", "gruneisen_parameter": 1.48, "slope_cm-1_per_GPa": 2.3, "kinetic_energy_and_motion": "Si 100%; stretches Co–Si"}, {"frequency_cm-1": 441, "symmetry": "T", "allowed_in": "Raman and infrared", "gruneisen_parameter": 1.68, "slope_cm-1_per_GPa": 3.0, "kinetic_energy_and_motion": "Si 86%; stretches Co–Si"}], "bulk_modulus_GPa": 246}, "measured": ["Measured: bulk modulus 207 GPa."], "structure": {"cell": {"a": 4.383}, "sites": [["Co", "4a", 0.1043, 0.1043, 0.1043], ["Si", "4a", 0.4065, 0.4065, 0.4065]], "relaxed_in": "r²SCAN", "starting_structure": "a measured one from the Crystallography Open Database"}, "ground_state": {"method": "r²SCAN", "program": "dft", "energy_above_hull_meV_per_atom": 0, "magnetic_order": "none"}, "notes_on_the_results": {"notes": ["If it's really a metal, free electrons largely hide the infrared lines.", "A separate calculation of its harmonic spectrum, by frozen waves, found no imaginary mode at its own wavevectors.", "The remaining notes are on the crystal's structure and ground state.", "Learned potentials relaxed some other structures of this formula and put them higher, and DFT didn't calculate them, so one may still be lower."]}, "run_times": {"this_property": ["r²SCAN relaxation in a fixed cell, 3 runs (8 atoms, 1,024 k-points, 3 steps): 6 to 30 s each on 16 vCPUs, summing to 45 s.", "r²SCAN DFPT Γ-point phonons with their ground state, 3 runs (8 atoms, 1,024 k-points): 1.7 to 4.1 min each on 16 vCPUs (AMD EPYC), summing to 8.7 min.", "Together these used 2.5 vCPU-hours."]}}